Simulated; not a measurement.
{"formula": "La6SnSe5", "space_group": "C2/m", "property": "Mössbauer parameters", "of": {"nucleus": "119Sn"}, "method": {"name": "r²SCAN+rVV10", "program": "dft", "known_error": "In our tests its isomer shifts missed 27 measured ones by 0.12 mm/s on average, and its splittings were typically a quarter off, and too large for tin(II)."}, "notes": ["The parameters are for atoms at rest. Velocities are for the γ ray of 23.87 keV. The splitting has the sign of eQVzz, for the excited level's tabulated quadrupole moment Q of −132 mb (Stone, IAEA, INDC(NDS)-0833, 2021).", "The isomer shift is against CaSnO₃ or SnO₂, from the density at the nucleus by a straight line that is fitted to the measured shifts of 27 sites. How well it ranks similar crystals hasn't been tested.", "Spin–orbit coupling is left out, which can move the gradients at and beside Sn. In our tests it moved some heavy elements' by next to nothing, and Bi's in Bi₂Se₃ by over half."], "caution": "Some of these results are doubtful; see the notes after them.", "values": {"sites": {"Sn": {"isomer_shift_mm_per_s": 1.99, "quadrupole_splitting_mm_per_s": -0.03}}}, "structure": {"cell": {"a": 7.558, "b": 13.096, "c": 7.561, "beta": 109.51}, "sites": [["La", "4i", 0.2548, 0, 0.7469], ["La", "8j", 0.2456, 0.3307, 0.7448], ["Sn", "2a", 0, 0, 0], ["Se", "2d", 0, 0.5, 0.5], ["Se", "4g", 0, 0.3327, 0], ["Se", "4h", 0, 0.1637, 0.5]], "relaxed_in": "r²SCAN+rVV10", "starting_structure": "a calculated one from the Alexandria database"}, "ground_state": {"method": "r²SCAN+rVV10", "program": "dft", "energy_above_hull_meV_per_atom": 2, "magnetic_order": "none"}, "notes_on_the_results": {"notes": ["At Sn, a coarser mesh of k-points changes the quadrupole splitting by 0.01 mm/s.", "So its gradient, in 10²¹ V/m², isn't given as a value: Vzz = +0.40 towards a neighbouring La and η = 0.12.", "By Löwdin's projections, Sn's valence shell holds 1.36 s and 3.23 p electrons, of which the p orbital along the axis of Vzz holds 1.07 electrons, and the two across it 1.08 each on average. These counts move charge from anions to cations, so they compare only between sites with like neighbours, and to about 0.03 electron. In our tests an imbalance of under 0.2 electron followed the gradient poorly. In a few test crystals an s electron was worth about +3.6 mm/s of shift, and a p electron −0.4."]}, "run_times": {"this_property": ["r²SCAN+rVV10 single point with electric field gradients, 2 runs (12 atoms): 20 s (294 k-points) and 31 s (576 k-points) on 16 vCPUs (AMD EPYC).", "r²SCAN+rVV10 single point (12 atoms, 294 k-points): 31 s on 16 vCPUs (AMD EPYC).", "Together these used 22 vCPU-minutes."]}}